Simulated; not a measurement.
{"formula": "CsBi3Se5", "space_group": "Pnma", "property": "spin–orbit splittings at the band edges", "method": {"name": "r²SCAN with spin–orbit coupling", "program": "dft", "known_error": "In our tests on 11 semiconductors with no atom heavier than tellurium, r²SCAN's split-off energies were typically 5% under the measured ones (in Carrier and Wei, arXiv:cond-mat/0403409), while its gaps are usually too narrow, and its spin splittings have had only one test against measurement (Sakano et al., arXiv:1205.3005)."}, "notes": ["The bands, and so the gap, were made self-consistent with spin–orbit coupling, with no atom moved.", "The crystal has an inversion, which with time reversal keeps every level twofold, so no band's spins are split.", "Coordinates of k are in the reciprocal axes of the conventional cell.", "The remaining notes are on the crystal's structure and ground state.", "Without spin–orbit coupling, the gap in r²SCAN+rVV10 of a compound of Pb, Bi or Po can be far wider than the real one, as it is in PbTe and Bi₂Te₃.", "With spin–orbit coupling a gap in r²SCAN+rVV10 is usually too narrow, so it needn't be nearer the real one than the gap without."], "caution": "The crystal's structure or ground state is in some doubt; see the notes after the results.", "values": {"r²SCAN_gap_without_the_coupling_eV": 1.27, "r²SCAN_gap_with_the_coupling_eV": 0.72, "valence_top_at": "near k = (0, 0.17, 0.25)", "conduction_bottom_at": "zone-boundary point k = (0.5, 0, 0.5)", "valence_spin_splitting_meV": 0, "valence_spin_splitting_coefficient_α_eV_Å": 0, "conduction_spin_splitting_meV": 0, "conduction_spin_splitting_coefficient_α_eV_Å": 0}, "structure": {"cell": {"a": 22.584, "b": 4.148, "c": 12.421}, "sites": [["Cs", "4c", 0.2124, 0.25, 0.0108], ["Bi", "4c", 0.0252, 0.25, 0.1369], ["Bi", "4c", 0.1237, 0.25, 0.6968], ["Bi", "4c", 0.4254, 0.25, 0.9078], ["Se", "4c", 0.0623, 0.25, 0.9151], ["Se", "4c", 0.1558, 0.25, 0.4733], ["Se", "4c", 0.3004, 0.25, 0.2541], ["Se", "4c", 0.387, 0.25, 0.695], ["Se", "4c", 0.4805, 0.25, 0.1392]], "relaxed_in": "r²SCAN+rVV10", "starting_structure": "a measured one from the Crystallography Open Database"}, "ground_state": {"method": "r²SCAN+rVV10", "program": "dft", "energy_above_hull_meV_per_atom": 0, "magnetic_order": "none"}, "notes_on_the_results": {"notes": ["Without the coupling, neither edge is a threefold level that lies clear of the other bands, so no split-off energy is given.", "The remaining notes are on the crystal's structure and ground state.", "The ground state's band edges weren't searched for again with spin–orbit coupling, so its gap with that may be too wide."]}, "run_times": {"this_property": ["r²SCAN single point (36 atoms, 10 k-points): 27 s on 4 vCPUs (AMD EPYC).", "r²SCAN single point (36 atoms, 42 k-points): 28 s on 16 vCPUs (AMD EPYC).", "r²SCAN single point with band energies, 6 runs (36 atoms, 10 k-points): from 14 s (bands at 6 k-points) to 98 s (bands at 50 k-points) on 16 vCPUs, summing to 5.2 min.", "r²SCAN+SOC single point with band energies (36 atoms, 10 k-points, with a search for the band edges over many further k-points): 88 s on 16 vCPUs (AMD EPYC).", "Together these used 1.9 vCPU-hours."]}}